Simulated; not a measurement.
{"formula": "BaYCo4O7", "space_group": "Cmc2_1", "property": "band gap", "method": {"name": "HSE06, without phonons or spin–orbit coupling", "program": "dft", "known_error": "In our tests on 44 magnetic insulators of 3d metals, HSE06 missed the measured gap, mostly an edge of absorption, by 0.7 eV on average, and was usually too wide."}, "notes": ["Whether the gap is direct is judged in the zone of the magnetic cell, which is twice as large as the crystal's primitive cell and folds its bands.", "The remaining notes are on the crystal's structure and ground state.", "r²SCAN+U can choose the wrong magnetic order, or give one to a crystal that really has none.", "With a U, an order of the d orbitals can distort a crystal far more than it really does."], "values": {"band_gap_eV": 2.17, "gap_type": "direct", "least_direct_gap_eV": 2.17, "sizes_of_the_largest_moments_within_atomic_spheres_μB": {"Co": 2.86, "O": 0.14}}, "measured": ["Measured on YBaCo4O7 (orthorhombic Pbn2_1, Pna21): ordered moment 2.19 μB (for Co, 2 K, Co in kagome layers, neutron diffraction).", "Measured on YBaCo4O7 (orthorhombic Pbn2_1, Pna21): ordered moment 3.29 μB (for Co, 2 K, Co in triangular layers, neutron diffraction)."], "structure": {"cell": {"a": 6.335, "b": 10.946, "c": 10.29}, "sites": [["Ba", "4a", 0, 0.1832, 0], ["Y", "4a", 0, 0.1534, 0.3687], ["Co", "4a", 0, 0.3411, 0.6764], ["Co", "4a", 0, 0.4985, 0.4387], ["Co", "8b", 0.2457, 0.098, 0.6917], ["O", "4a", 0, 0.0327, 0.7811], ["O", "4a", 0, 0.3354, 0.4851], ["O", "4a", 0, 0.4923, 0.2555], ["O", "8b", 0.2299, 0.4118, 0.0014], ["O", "8b", 0.2351, 0.2286, 0.2298]], "relaxed_in": "r²SCAN+U (U = 2.3 eV on Co)", "starting_structure": "a measured one from the Crystallography Open Database"}, "ground_state": {"method": "r²SCAN+U", "program": "dft", "energy_above_hull_meV_per_atom": 7, "band_gap_eV": 1.08, "magnetic_order": "antiferromagnetic"}, "notes_on_the_results": {"notes": ["The remaining notes are on the crystal's structure and ground state.", "The crystal's relaxation began in space group P6_3mc with 26 atoms in the primitive cell, and didn't keep that symmetry."]}, "run_times": {"this_property": ["HSE06 single point with band energies (52 atoms, 8 k-points, bands at 7 k-points, spin-polarised): 4.2 min on 32 vCPUs (AMD EPYC)."]}}